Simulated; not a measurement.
{"formula": "Ta3PdAg", "space_group": "I4mm", "property": "relaxed structure and formation energy", "method": {"name": "r²SCAN", "program": "dft", "known_error": "On alloys and other crystals with few anions or none in our tests, it missed measured formation enthalpies by 0.05 eV per atom and volumes by 1.5% on average. Its competing phases and elements may have used any of our builds. Put on one zero, their energies agreed within 0.13 meV per atom in nine of ten, but about one magnetic run in fifty ended in another state."}, "notes": ["The values with spin–orbit coupling rest on a further run, with no atom moved. All the others leave it out.", "The hull is built from a list of measured and predicted phases of these elements, in the same method. Most of those were relaxed by a learned potential and then loosely by DFT, which in a few left the potential's cell as it was.", "In our tests the cohesive energies of 22 transition metals missed by 0.4 eV per atom on average, and a compound carries its elements' errors in proportion.", "The states at the Fermi level are averaged over about 0.1 eV.", "A label such as Ta1 counts that element's sites, in the structure's order.", "The formation energy is relative to bcc Ta, fcc Pd (ferromagnetic in r²SCAN, unlike the real metal; the moments lower that metal by about 10 meV per Pd atom) and fcc Ag.", "Our list of phases has no other structure of this formula, so none was compared."], "values": {"formation_energy_eV_per_atom": -0.084, "energy_above_hull_meV_per_atom": 79, "cohesive_energy_eV_per_atom": 6.25, "band_gap_eV": 0.0, "states_at_fermi_level_per_eV_per_atom": 0.53, "unenhanced_sommerfeld_coefficient_mJ_per_K2_per_mol_of_atoms": 1.25, "density_g_per_cm3": 14.71, "volume_Å3_per_atom": 17.09, "magnetic_order": "none", "formation_energy_with_spin_orbit_eV_per_atom": -0.085, "band_gap_with_spin_orbit_eV": 0.0, "states_at_fermi_level_with_spin_orbit_per_eV_per_atom": 0.55, "dimensions_of_bonding": 3, "is_polar": true, "nearest_neighbours_Å": {"Ta–Pd": 2.75, "Pd–Ag": 2.81, "Ta–Ta": 2.81}, "neighbours": {"Ta1": "9 Ta (4 at 2.81, 1 at 3.17 and 4 at 3.32 Å), 4 Ag at 2.85 Å and 1 Pd at 3.14 Å", "Ta2": "4 Pd at 2.75 Å, 9 Ta (4 at 2.86, 1 at 3.17 and 4 at 3.32 Å) and 1 Ag at 2.97 Å", "Ta3": "12 Ta (4 at 2.81, 4 at 2.86 and 4 at 3.32 Å), 1 Pd at 3.06 Å and 1 Ag at 3.14 Å", "Pd": "6 Ta (4 at 2.75, 1 at 3.06 and 1 at 3.14 Å) and 4 Ag at 2.81 Å", "Ag": "4 Pd at 2.81 Å, 6 Ta (4 at 2.85, 1 at 2.97 and 1 at 3.14 Å) and 4 Ag at 3.32 Å"}, "shortest_distances_of_other_pairs_Å": {"Pd–Pd": 3.32}, "lowest_mixture_of_other_formulas": [{"formula": "Ta2Pd", "space_group": "P4/nmm", "share_of_atoms": 0.5, "formation_energy_eV_per_atom": -0.267, "structure_is_from": "OQMD"}, {"formula": "Ta8Pd", "space_group": "I4/mmm", "share_of_atoms": 0.3, "formation_energy_eV_per_atom": -0.096, "structure_is_by_analogy": true}, {"formula": "Ag", "share_of_atoms": 0.2}], "energy_above_that_mixture_meV_per_atom": 79}, "structure": {"cell": {"a": 3.323, "c": 15.481}, "sites": [["Ta", "2a", 0, 0, 0], ["Ta", "2a", 0, 0, 0.2045], ["Ta", "2a", 0, 0, 0.5991], ["Pd", "2a", 0, 0, 0.7969], ["Ag", "2a", 0, 0, 0.3961]], "relaxed_in": "r²SCAN", "before_relaxation": {"source": "a guess, made by putting other elements into a known structure and scaling its cell", "space_group": "I4mm", "cell": {"a": 3.277, "c": 16.058}, "sites": [["Ta", "2a", 0, 0, 0], ["Ta", "2a", 0, 0, 0.1885], ["Ta", "2a", 0, 0, 0.5924], ["Pd", "2a", 0, 0, 0.7946], ["Ag", "2a", 0, 0, 0.4022]]}}, "notes_on_the_results": {"notes": ["DFT reaches this structure both by itself and after a learned potential has taken the relaxation's first steps. No distortion of lower symmetry was looked for, except any that an order of spins or orbitals brings, so the crystal may be unstable against one.", "No lower state came from starting with parallel spins."]}, "run_times": {"relaxation_and_ground_state": ["The learned potential PET-MAD, first guess at the structure, which DFT may not use (5 atoms): 11 s on 4 vCPUs (AMD EPYC).", "r²SCAN single point, 6 runs (5 atoms): from 7 s (100 k-points, spin-polarised) to 14 s (512 k-points, spin-polarised, light settings) on 4 vCPUs (AMD EPYC), summing to 60 s.", "r²SCAN relaxation, 2 runs (5 atoms): 11 s (243 k-points, 5 steps) and 18 s (512 k-points, 6 steps) on 4 vCPUs (AMD EPYC).", "r²SCAN single point with band energies (5 atoms, 576 k-points, bands at 223 k-points): 22 s on 4 vCPUs (AMD EPYC).", "r²SCAN single point with density of states (5 atoms, 243 k-points, 1,944-point k-mesh for the density of states): 16 s on 4 vCPUs (AMD EPYC).", "r²SCAN+SOC single point with density of states (5 atoms, 243 k-points, 1,944-point k-mesh for the density of states): 15 s on 16 vCPUs (AMD EPYC).", "Together these used 13 vCPU-minutes."]}}